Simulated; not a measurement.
{"formula": "Ca4PdSn", "space_group": "C2/c", "property": "magnetic ground state among collinear orders", "method": {"name": "r²SCAN", "program": "dft", "known_error": "On metals with no moment on V to Ni or in an f shell in our tests, it told rightly whether a magnet has a net moment or is an antiferromagnet in 4 of 7, gave moments to 7 of 18 that have no magnetic order, and made weak magnets' moments several times too large. Its competing phases and elements may have used any of our builds. Put on one zero, their energies agreed within 0.13 meV per atom in nine of ten, but about one magnetic run in fifty ended in another state."}, "notes": ["The values with spin–orbit coupling rest on a further run, with no atom moved and the spins started along c. All the others leave it out.", "The polarisation is averaged over about 0.1 eV."], "caution": "Some of these results are doubtful; see the notes after them.", "values": {"magnetic_order": "ferromagnetic", "kind_of_order_is_decided_in_this_method": false, "net_moment_μB_per_formula_unit": 0.27, "magnetisation_T": 0.017, "spin_polarisation_at_fermi_level_percent": 15, "with_spin_orbit": {"net_spin_moment_μB_per_formula_unit": 0.32}, "without_it_on_the_same_k_points": {"net_spin_moment_μB_per_formula_unit": 0.33}, "list_of_orders": [{"order": "parallel spins", "energy_meV_per_magnetic_atom": -12.1}, {"order": "no moments", "energy_meV_per_magnetic_atom": 0}]}, "structure": {"cell": {"a": 9.366, "b": 14.22, "c": 6.217, "beta": 116.79}, "sites": [["Ca", "8f", 0.1194, 0.1736, 0.077], ["Ca", "8f", 0.2078, 0.4368, 0.3106], ["Pd", "4e", 0, 0.0021, 0.25], ["Sn", "4e", 0, 0.6337, 0.25]], "relaxed_in": "r²SCAN", "starting_structure": "a calculated one from the Alexandria database"}, "ground_state": {"method": "r²SCAN", "program": "dft", "energy_above_hull_meV_per_atom": 78}, "notes_on_the_results": {"notes": ["By their coarse meshes of k-points, the list's energies can be several meV off.", "The magnetic order is undecided, since a rougher run with opposed spins, which are slight within the atomic spheres, ended near or below parallel spins and wasn't followed up. The values are for the lowest of the other states. The moment lies between the atoms. DFT often gives a metal weak moments that the real one lacks, so this one's may not be real.", "No state is clearly lower than this one, of those found from eight collinear starts. The list's distances and energies, per Pd, are from rougher runs with fewer k-points, on the structure relaxed from parallel spins. With the two compared states relaxed and with the full k-points, the best other state lies 14.4 meV per Pd higher. Most of the moment lies outside the spheres of the atoms that count as magnetic, so these energies aren't couplings between those atoms' spins. One rougher run, whose opposed spins are slight within the atomic spheres, ended 0.1 meV per Pd below parallel spins, and isn't counted among the other states. So parallel spins may lead by less or not at all."]}}